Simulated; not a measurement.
{"formula": "Na6MnI2Br6", "space_group": "Fm-3m", "property": "electric field gradients and quadrupole couplings", "method": {"name": "r²SCAN+U+rVV10 (U = 1.7 eV on Mn)", "program": "dft", "known_error": "In our tests on 74 crystals, none a known magnet or with a U, 83 quadrupole couplings lay typically 10% from the measured ones, but small ones can be far off, and in four salts with nearly degenerate d orbitals Fe's Mössbauer splittings were mostly 1.6 to 3 times too large."}, "notes": ["The gradients are for atoms at rest. Vzz is the tensor's principal value of largest size. A coupling is the size of eQVzz/h, for the isotope's tabulated quadrupole moment Q (Stone, IAEA, INDC(NDS)-0833, 2021).", "Spin–orbit coupling is left out, which can move the gradients at and beside I. In our tests it moved some heavy elements' by next to nothing, and Bi's in Bi₂Se₃ by over half.", "The gradients are those of the magnetic state, whose order, uneven filling of the orbitals or slight distortion can give a site a gradient or an asymmetry that the structure's symmetry forbids. Where it makes a site's atoms differ, the largest is given. An NQR line leaves out the hyperfine field of that order, which would split it.", "The remaining notes are on the crystal's structure and ground state.", "In our tests on five chlorides and bromides, the gap in r²SCAN with a U was up to 1.5 eV too narrow.", "r²SCAN+U+rVV10 can choose the wrong magnetic order, or give one to a crystal that really has none."], "caution": "The crystal's structure or ground state is in some doubt; see the notes after the results.", "values": {"sites": {"Na": {"Vzz_1e21_V_per_m2": 0.34, "asymmetry": 0.79, "isotope": "23Na", "quadrupole_coupling_size_MHz": 0.862, "highest_NQR_line_MHz": 0.474}, "Mn": {"Vzz_1e21_V_per_m2": 0.0}, "I": {"Vzz_1e21_V_per_m2": 0.0}, "Br": {"Vzz_1e21_V_per_m2": 6.71, "asymmetry": 0.0, "Vzz_axis": "along ⟨100⟩ (towards a neighbouring Mn)", "isotope": "79Br", "quadrupole_coupling_size_MHz": 50.1, "highest_NQR_line_MHz": 25.0}}}, "structure": {"cell": {"a": 12.069}, "sites": [["Na", "24d", 0, 0.25, 0.25], ["Mn", "4a", 0, 0, 0], ["I", "8c", 0.25, 0.25, 0.25], ["Br", "24e", 0.2272, 0, 0]], "relaxed_in": "r²SCAN+U+rVV10 (U = 1.7 eV on Mn)", "starting_structure": "a calculated one, made by putting other elements into a structure from the Materials Project or the Crystallography Open Database and relaxing it with the learned potential PET-OMat"}, "ground_state": {"method": "r²SCAN+U+rVV10", "program": "dft", "energy_above_hull_meV_per_atom": 33, "magnetic_order": "antiferromagnetic", "kind_of_order_is_decided_in_this_method": false}, "notes_on_the_results": {"notes": ["Among the atoms of Br, Vzz lies along 3 different directions.", "By Löwdin's projections, Br's p orbital along the axis of Vzz holds 1.87 electrons, and the two across it 1.92 each on average. These counts move charge from anions to cations, so they compare only between sites with like neighbours, and to about 0.03 electron. In our tests an imbalance of under 0.2 electron followed the gradient poorly.", "The remaining notes are on the crystal's structure and ground state.", "The magnetic order is undecided, since the lowest states are too close to rank with confidence. The spins lie 8.5 Å or more apart and hardly couple, so they would be paramagnetic at all but the lowest temperatures.", "The gap depends on the order: in r²SCAN+U+rVV10 and on the same k-points, another state, with a net moment of 5.0 μB per formula unit, has a gap that is 0.16 eV narrower."]}, "run_times": {"this_property": ["r²SCAN+U+rVV10 single point with electric field gradients (30 atoms, 54 k-points, spin-polarised): 36 s on 16 vCPUs (Intel Xeon).", "r²SCAN+U+rVV10 single point (30 atoms, 54 k-points, spin-polarised): 52 s on 16 vCPUs (Intel Xeon).", "Together these used 23 vCPU-minutes."]}}